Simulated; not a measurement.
{"formula": "La4FeSb2S10", "space_group": "Pbcm", "property": "a calculation that gave no result", "of": "relaxed structure and ground state", "method": {"name": "AM05", "program": "VASP 6.6.1", "in_general": "The crystal is relaxed with density functional theory in VASP, a plane-wave PAW code, using AM05, a GGA functional, with spin. DFT starts from a learned potential's guess (PET-MAD or PET-OMat) where that lies near the starting structure, and from the starting structure too where the guess goes far. A few collinear magnetic orders are tried wherever a moment survives, and the relaxation keeps the starting symmetry unless such an order lowers it. All this is at 0 K, for perfectly ordered crystals, without zero-point energy, spin–orbit coupling, a Hubbard U or long-range dispersion forces. VASP gives the energies, forces and stresses, and our own optimiser moves the atoms and the cell, with the stress corrected for the finite cutoff."}, "notes": ["Its times may leave out other runs that it had begun."], "structure": {"relaxed_in": null, "starting_structure": "a measured one from the Crystallography Open Database", "before_relaxation": {"space_group": "Pbcm", "cell": {"a": 15.066, "b": 7.59, "c": 13.341}, "sites": [["La", "4c", 0.1226, 0.25, 0], ["La", "4c", 0.627, 0.25, 0], ["La", "4d", 0.1897, 0.6206, 0.25], ["La", "4d", 0.4372, 0.377, 0.25], ["Fe", "4c", 0.3756, 0.25, 0], ["Sb", "4d", 0.0354, 0.9549, 0.25], ["Sb", "4d", 0.2842, 0.0488, 0.25], ["S", "4d", 0.125, 0.2397, 0.25], ["S", "4d", 0.3734, 0.7597, 0.25], ["S", "8e", 0.0436, 0.5775, 0.1047], ["S", "8e", 0.2082, 0.5843, 0.6052], ["S", "8e", 0.2897, 0.0763, 0.6024], ["S", "8e", 0.4647, 0.0863, 0.1049]]}}, "notes_on_the_results": {"notes": ["It was stopped before it finished."]}, "run_times": {"this_calculation": ["The learned potential PET-OMat, first guess at the structure, which DFT may not use (68 atoms): 11 s on 4 vCPUs (AMD EPYC).", "VASP, AM05 single point (68 atoms, 4 k-points, spin-polarised, light settings): 36 min on 32 vCPUs (AMD EPYC).", "The learned potential PET-OMat, finite-difference Hessian to precondition DFT's relaxation (68 atoms): 14 s on 4 vCPUs (Intel Xeon).", "VASP, AM05 relaxation, unfinished (68 atoms, 16 k-points, spin-polarised): 5.0 h on 32 vCPUs (AMD EPYC).", "Together these used 179 vCPU-hours."]}}